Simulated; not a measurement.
{"formula": "Sr3Mg2Cu2As4", "space_group": "P-3m1", "property": "point defect", "of": {"defect": "Pm on Sr's site", "site": ["Sr", "1a", 0, 0, 0]}, "method": {"name": "r²SCAN supercell at one k-point, searched from several starting structures in PBEsol, corrected for its size, and set against HSE06's band edges, with the 4f electrons of Pm held in the core, as many as Pm³⁺ has", "program": "VASP 6.6.1, with our DFT code for the band edges and the permittivity, and pydefect 0.10.1 for the correction", "known_error": "This sort of defect wasn't checked systematically, but donors' levels deeper than 0.1 eV were 0.4 eV from measured ones on average, and anion vacancies' 0.6 eV; any level at which the 4f shell of Pm gains or loses an electron is missing, and so is any charge that needs one; formation energies were 0.5 eV off for Schottky and Frenkel pairs, nearly all in halides, and a like calculation of neutral oxygen vacancies was 0.8 eV off."}, "notes": ["Charges from +1 to −1 were calculated, in a supercell of 77 atoms whose images lie 11.4 Å apart. There, at one mean-value k-point, away from Γ, VASP relaxed twelve defect structures with PBEsol, and then, with r²SCAN, the best at each charge that the defect held. A relaxation stops, often at its first step in the second functional, once it is predicted to gain under 4 meV more in the first or 8 meV in the second, and that gain is counted. One that runs out of steps may have up to 50 meV left. The size correction (after Kumagai and Oba) uses a static permittivity of 15.8 to 16.1 by axis. Of two sites it is on the one that is lowest at a charge of +1, by 0.06 eV in PBEsol. Its other charges were started only there, and on another site its levels may differ.", "The 4f electrons of Pm are held in the core, so any band edge, level or trapping that they would bring is left out."], "caution": "Some of these results are doubtful; see the notes after them.", "values": {"host_band_gap_eV": 1.0, "stable_charges": [1, 0, -1], "transition_levels": [{"charges": "+1/0", "above_valence_band_eV": 0.66, "below_conduction_band_eV": 0.34}, {"charges": "0/-1", "above_valence_band_eV": 0.93, "below_conduction_band_eV": 0.07}], "formation_energy_with_fermi_level_at_valence_band_top_eV": {"+1": 0.5, "0": 1.16, "-1": 2.09}, "formation_energy_with_fermi_level_in_mid_gap_eV": 1.0, "growth_for_these_energies": {"favours_the_defect": "most", "chemical_potentials_from_elements_at_0_K_eV": {"Pm": -2.07, "Sr": -1.3}, "in_equilibrium_with": ["the phases into which the crystal would decompose, in its place", "elemental Cu", "solid SrCuAs from the Materials Project", "solid PmAs (structure by analogy)"]}, "unpaired_electrons_outside_4f_shells": {"+1": 0, "0": 1, "-1": 2}, "capture_of_a_carrier": {"charge_before": 0, "captures": "hole", "zero_phonon_line_eV": 0.66, "relaxation_energy_eV": 0.09, "mean_phonon_energy_meV": null, "huang_rhys_factor": null, "classical_barrier_to_nonradiative_capture_eV": null, "emission_peak_if_radiative_eV": 0.56, "emission_width_at_300_K_eV": 0.16}}, "structure": {"cell": {"a": 4.317, "c": 15.979}, "sites": [["Sr", "1a", 0, 0, 0], ["Sr", "2c", 0, 0, 0.265], ["Mg", "2d", "1/3", "2/3", 0.4405], ["Cu", "2d", "1/3", "2/3", 0.867], ["As", "2d", "1/3", "2/3", 0.1325], ["As", "2d", "1/3", "2/3", 0.6113]], "relaxed_in": "r²SCAN", "starting_structure": "a calculated one from the Alexandria database"}, "ground_state": {"method": "r²SCAN", "program": "our DFT code", "energy_above_hull_meV_per_atom": 7, "magnetic_order": "none"}, "notes_on_the_results": {"notes": ["Aligned by the mean electrostatic potential, HSE06's valence-band top lies 0.31 eV below r²SCAN's, and its conduction-band bottom 0.11 eV above r²SCAN's, whose gap is 0.58 eV with the supercell's settings. Unless it is said below, a deep level stays put while those edges move, so its depth changes by that edge's shift.", "At a charge of +1, it has 6 As at 3.18 Å, 6 Cu at 3.20 to 3.23 Å and 8 Sr at 4.24 to 4.35 Å, where Sr had 6 Cu at 3.27 Å, 6 As at 3.27 Å and 8 Sr at 4.24 to 4.32 Å. At a charge of 0, with one unpaired electron and 45% of the atoms' spin on one Pm, it has 6 Cu at 3.18 to 3.24 Å, 6 As at 3.20 Å and 8 Sr at 4.24 to 4.33 Å, where Sr had 6 Cu at 3.27 Å, 6 As at 3.27 Å and 8 Sr at 4.24 to 4.32 Å. At a charge of −1, with two unpaired electrons and 44% of the atoms' spin on one Pm, it has 6 Cu at 3.18 to 3.22 Å, 6 As at 3.25 Å and 8 Sr at 4.24 to 4.30 Å, where Sr had 6 Cu at 3.27 Å, 6 As at 3.27 Å and 8 Sr at 4.24 to 4.32 Å.", "These energies put the crystal 7 meV per atom above its competing phases of other formulas, which is within the functional's error, so it is taken as level with them, which narrows the chemical potentials' range or fixes them.", "At a charge of 0 the defect can capture a hole from the valence-band top, which frees 0.66 eV. The atoms then move, by 1.3 amu^½ Å in mass-weighted distance, and give 0.09 eV to phonons, so the emission peaks at 0.56 eV. Of that relaxation, 0.04 eV is the correction for the cell's size, mostly for the ions' polarisation beyond it. The motion and its forces are only those within the cell. They relax too little within the cell for the phonons' energy to be told from noise, but by a classical estimate the band is 0.16 eV wide at half its height at 300 K. As it came, that energy is 19 meV, for a Huang–Rhys factor of 4.9, which is only for information. The two states' parabolas cross 0.85 eV up, which is the classical barrier to capture without light. Any error in HSE06's gap passes into these energies. This isn't the light of a transition within Pm's own d or f shells, which wasn't calculated. With so little relaxation the barrier can't be told from noise either. In our tests in GaN, this method's emission peaks were 0.15 to 0.9 eV too low.", "The level (0/−1) lies inside r²SCAN's own conduction band, and would leave the gap if it moved with that edge to HSE06's. The level (0/−1) lies so near the conduction-band bottom that the charge −1 may not be stable. Each charge's spin was chosen at a k-point that splits degenerate levels, and in PBEsol unless another came close there, so a higher one may be the true one. Only the nearest neighbours are listed, so longer bonds may be left out.", "The remaining notes are on the crystal's structure and ground state.", "At its size, the gap in r²SCAN is typically 20 to 40% too narrow, by our tests, and can be under half the real one."]}, "run_times": {"this_property": ["Our DFT code, r²SCAN single point (11 atoms, 54 k-points): 9 s on 4 vCPUs (AMD EPYC).", "Our DFT code, HSE06 single point with band energies, 2 runs (11 atoms, 98 k-points, bands at 1 k-point): 71 to 73 s each on 16 vCPUs (AMD EPYC).", "Our DFT code, r²SCAN single point with band energies (11 atoms, 98 k-points, bands at 4 k-points): 9 s on 4 vCPUs (AMD EPYC).", "Our DFT code, r²SCAN DFPT Γ-point phonons, permittivity and Born charges with their ground state (11 atoms, 98 k-points, 242-point k-mesh for the density and further k-points of its own for the field's response): 2.4 min on 16 vCPUs (AMD EPYC).", "pydefect, finite-size charge corrections, 14 runs: 2 to 3 s each on 4 vCPUs (AMD EPYC), summing to 39 s.", "Its runs, timed or not, include those on the perfect crystal, and any on an element, but not those behind its hull of competing phases."]}}